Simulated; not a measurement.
{"formula": "Bi3Ga5O12", "space_group": "Ia-3d", "property": "infrared spectrum", "method": {"name": "r²SCAN, from the harmonic vibrations at Γ and the Born charges", "program": "dft", "known_error": "In our tests of r²SCAN on 200 measured infrared and Raman lines of 41 crystals, half of the frequencies were within 1.6% and nine in ten within 7%, soft ones worst, but no intensity was compared with a measurement."}, "notes": ["By symmetry, the optical modes are 3A1g + 8Eg + 14T2g, seen in Raman spectra alone; 17T1u, seen in infrared spectra alone; and 5A1u + 5A2g + 5A2u + 10Eu + 14T1g + 16T2u, seen in neither.", "Only a few kinds of bond are examined in naming a mode's motion, so it may also stretch others.", "The lines are at their harmonic, transverse frequencies. Stability away from Γ wasn't calculated. Intensities are areas, averaged over directions and for a mole of the formula as it's written. A relative one has the largest as 100, and is null where symmetry forbids the line. Only the main shares of the kinetic energy are given.", "The values leave out spin–orbit coupling.", "The remaining notes are on the crystal's structure and ground state.", "With spin–orbit coupling a gap in r²SCAN is usually too narrow, so it needn't be nearer the real one than the gap without."], "caution": "Some of these results are doubtful; see the notes after them.", "structure": {"cell": {"a": 12.534}, "sites": [["Bi", "24c", 0.125, 0, 0.25], ["Ga", "16a", 0, 0, 0], ["Ga", "24d", 0.375, 0, 0.25], ["O", "96h", 0.0311, 0.0514, 0.6478]], "relaxed_in": "r²SCAN", "starting_structure": "a calculated one from the Alexandria database"}, "values": {"infrared_active_lines": 17, "strongest_line_cm-1": 332, "its_intensity_km_per_mol": 3168, "total_intensity_km_per_mol": 17303, "highest_polar_longitudinal_frequency_cm-1": 671, "lines": [{"frequency_cm-1": 44, "symmetry": "T1u", "relative_intensity": 0, "raman_active": false, "kinetic_energy": "Bi 94%"}, {"frequency_cm-1": 46, "symmetry": "T2g", "relative_intensity": null, "raman_active": true, "kinetic_energy": "Bi 95%"}, {"frequency_cm-1": 49, "symmetry": "T2u", "relative_intensity": null, "raman_active": false, "kinetic_energy": "Bi 95%"}, {"frequency_cm-1": 54, "symmetry": "T1g", "relative_intensity": null, "raman_active": false, "kinetic_energy": "Bi 95%"}, {"frequency_cm-1": 62, "symmetry": "T1u", "relative_intensity": 57, "raman_active": false, "kinetic_energy": "Bi 54%, Ga 29%, O 17%"}, {"frequency_cm-1": 64, "symmetry": "T1g", "relative_intensity": null, "raman_active": false, "kinetic_energy": "Bi 99%"}, {"frequency_cm-1": 72, "symmetry": "A2g", "relative_intensity": null, "raman_active": false, "kinetic_energy": "Bi 83%"}, {"frequency_cm-1": 78, "symmetry": "Eg", "relative_intensity": null, "raman_active": true, "kinetic_energy": "Bi 81%, Ga 15%"}, {"frequency_cm-1": 84, "symmetry": "A2u", "relative_intensity": null, "raman_active": false, "kinetic_energy": "Bi 81%"}, {"frequency_cm-1": 89, "symmetry": "T1u", "relative_intensity": 11, "raman_active": false, "kinetic_energy": "Bi 64%, Ga 26%"}, {"frequency_cm-1": 99, "symmetry": "T2u", "relative_intensity": null, "raman_active": false, "kinetic_energy": "Bi 74%, Ga 21%"}, {"frequency_cm-1": 116, "symmetry": "Eu", "relative_intensity": null, "raman_active": false, "kinetic_energy": "Bi 81%, Ga 18%"}, {"frequency_cm-1": 117, "symmetry": "T1u", "relative_intensity": 9, "raman_active": false, "kinetic_energy": "Ga 75%, O 23%"}, {"frequency_cm-1": 121, "symmetry": "T2g", "relative_intensity": null, "raman_active": true, "kinetic_energy": "Bi 93%"}, {"frequency_cm-1": 122, "symmetry": "T2u", "relative_intensity": null, "raman_active": false, "kinetic_energy": "Ga 69%, O 17%"}, {"frequency_cm-1": 130, "symmetry": "T1g", "relative_intensity": null, "raman_active": false, "kinetic_energy": "Bi 55%, Ga 32%"}, {"frequency_cm-1": 146, "symmetry": "T2g", "relative_intensity": null, "raman_active": true, "kinetic_energy": "Ga 70%, O 29%"}, {"frequency_cm-1": 147, "symmetry": "Eu", "relative_intensity": null, "raman_active": false, "kinetic_energy": "Ga 80%, O 18%"}, {"frequency_cm-1": 148, "symmetry": "T1g", "relative_intensity": null, "raman_active": false, "kinetic_energy": "Bi 40%, Ga 39%, O 21%"}, {"frequency_cm-1": 151, "symmetry": "A2g", "relative_intensity": null, "raman_active": false, "kinetic_energy": "O 91%"}, {"frequency_cm-1": 156, "symmetry": "T2u", "relative_intensity": null, "raman_active": false, "kinetic_energy": "Ga 89%"}, {"frequency_cm-1": 168, "symmetry": "T2g", "relative_intensity": null, "raman_active": true, "kinetic_energy": "Ga 70%, O 25%"}, {"frequency_cm-1": 177, "symmetry": "T1u", "relative_intensity": 10, "raman_active": false, "kinetic_energy": "Ga 64%, O 32%"}, {"frequency_cm-1": 180, "symmetry": "T1g", "relative_intensity": null, "raman_active": false, "kinetic_energy": "Ga 74%, O 21%"}, {"frequency_cm-1": 191, "symmetry": "T2u", "relative_intensity": null, "raman_active": false, "kinetic_energy": "O 50%, Ga 49%"}, {"frequency_cm-1": 199, "symmetry": "A2u", "relative_intensity": null, "raman_active": false, "kinetic_energy": "O 54%, Ga 31%"}, {"frequency_cm-1": 205, "symmetry": "T1u", "relative_intensity": 15, "raman_active": false, "kinetic_energy": "Ga 49%, O 40%"}, {"frequency_cm-1": 205, "symmetry": "A1u", "relative_intensity": null, "raman_active": false, "kinetic_energy": "Ga 87%"}, {"frequency_cm-1": 207, "symmetry": "T2u", "relative_intensity": null, "raman_active": false, "kinetic_energy": "Ga 51%, O 43%"}, {"frequency_cm-1": 209, "symmetry": "Eu", "relative_intensity": null, "raman_active": false, "kinetic_energy": "Ga 73%"}, {"frequency_cm-1": 214, "symmetry": "T1u", "relative_intensity": 72, "raman_active": false, "kinetic_energy": "Ga 57%, O 41%"}, {"frequency_cm-1": 215, "symmetry": "A2u", "relative_intensity": null, "raman_active": false, "kinetic_energy": "O 95%"}, {"frequency_cm-1": 218, "symmetry": "T1u", "relative_intensity": 37, "raman_active": false, "kinetic_energy": "Ga 52%, O 48%"}, {"frequency_cm-1": 219, "symmetry": "Eg", "relative_intensity": null, "raman_active": true, "kinetic_energy": "O 55%, Ga 33%"}, {"frequency_cm-1": 227, "symmetry": "T2g", "relative_intensity": null, "raman_active": true, "kinetic_energy": "Ga 57%, O 42%"}, {"frequency_cm-1": 229, "symmetry": "T1g", "relative_intensity": null, "raman_active": false, "kinetic_energy": "O 86%"}, {"frequency_cm-1": 234, "symmetry": "T2u", "relative_intensity": null, "raman_active": false, "kinetic_energy": "Ga 71%, O 28%"}, {"frequency_cm-1": 242, "symmetry": "A1u", "relative_intensity": null, "raman_active": false, "kinetic_energy": "Ga 78%, O 22%"}, {"frequency_cm-1": 257, "symmetry": "T2g", "relative_intensity": null, "raman_active": true, "kinetic_energy": "O 77%, Ga 20%"}, {"frequency_cm-1": 260, "symmetry": "A2g", "relative_intensity": null, "raman_active": false, "kinetic_energy": "Ga 74%"}, {"frequency_cm-1": 261, "symmetry": "Eu", "relative_intensity": null, "raman_active": false, "kinetic_energy": "Ga 73%, O 26%"}, {"frequency_cm-1": 267, "symmetry": "T1g", "relative_intensity": null, "raman_active": false, "kinetic_energy": "O 98%"}, {"frequency_cm-1": 271, "symmetry": "T2u", "relative_intensity": null, "raman_active": false, "kinetic_energy": "O 55%, Ga 42%"}, {"frequency_cm-1": 274, "symmetry": "T1u", "relative_intensity": 97, "raman_active": false, "kinetic_energy": "Ga 62%, O 29%"}, {"frequency_cm-1": 278, "symmetry": "Eg", "relative_intensity": null, "raman_active": true, "kinetic_energy": "O 90%"}, {"frequency_cm-1": 283, "symmetry": "Eu", "relative_intensity": null, "raman_active": false, "kinetic_energy": "O 81%, Ga 18%"}, {"frequency_cm-1": 293, "symmetry": "T2u", "relative_intensity": null, "raman_active": false, "kinetic_energy": "O 55%, Ga 43%"}, {"frequency_cm-1": 301, "symmetry": "T1u", "relative_intensity": 1, "raman_active": false, "kinetic_energy": "O 69%, Ga 31%"}, {"frequency_cm-1": 302, "symmetry": "T1g", "relative_intensity": null, "raman_active": false, "kinetic_energy": "O 93%"}, {"frequency_cm-1": 304, "symmetry": "A2u", "relative_intensity": null, "raman_active": false, "kinetic_energy": "Ga 55%, O 45%", "motion": "stretches Ga–O"}, {"frequency_cm-1": 312, "symmetry": "T1g", "relative_intensity": null, "raman_active": false, "kinetic_energy": "O 98%"}, {"frequency_cm-1": 322, "symmetry": "Eg", "relative_intensity": null, "raman_active": true, "kinetic_energy": "O 83%, Ga 16%"}, {"frequency_cm-1": 322, "symmetry": "T1g", "relative_intensity": null, "raman_active": false, "kinetic_energy": "O 92%"}, {"frequency_cm-1": 322, "symmetry": "T2g", "relative_intensity": null, "raman_active": true, "kinetic_energy": "O 89%"}, {"frequency_cm-1": 324, "symmetry": "T2u", "relative_intensity": null, "raman_active": false, "kinetic_energy": "O 80%, Ga 19%"}, {"frequency_cm-1": 325, "symmetry": "A1g", "relative_intensity": null, "raman_active": true, "kinetic_energy": "O 100%"}, {"frequency_cm-1": 327, "symmetry": "T1u", "relative_intensity": 14, "raman_active": false, "kinetic_energy": "O 65%, Ga 32%"}, {"frequency_cm-1": 330, "symmetry": "T2g", "relative_intensity": null, "raman_active": true, "kinetic_energy": "O 81%, Ga 18%"}, {"frequency_cm-1": 332, "symmetry": "T1u", "relative_intensity": 100, "raman_active": false, "kinetic_energy": "O 58%, Ga 40%", "motion": "stretches Ga–O"}, {"frequency_cm-1": 332, "symmetry": "Eg", "relative_intensity": null, "raman_active": true, "kinetic_energy": "O 84%"}, {"frequency_cm-1": 369, "symmetry": "T2g", "relative_intensity": null, "raman_active": true, "kinetic_energy": "O 99%"}, {"frequency_cm-1": 371, "symmetry": "A1u", "relative_intensity": null, "raman_active": false, "kinetic_energy": "O 95%"}, {"frequency_cm-1": 381, "symmetry": "Eu", "relative_intensity": null, "raman_active": false, "kinetic_energy": "O 96%"}, {"frequency_cm-1": 398, "symmetry": "T1u", "relative_intensity": 0, "raman_active": false, "kinetic_energy": "O 94%"}, {"frequency_cm-1": 413, "symmetry": "T1u", "relative_intensity": 2, "raman_active": false, "kinetic_energy": "O 89%"}, {"frequency_cm-1": 416, "symmetry": "Eu", "relative_intensity": null, "raman_active": false, "kinetic_energy": "O 93%"}, {"frequency_cm-1": 421, "symmetry": "A2g", "relative_intensity": null, "raman_active": false, "kinetic_energy": "O 95%"}, {"frequency_cm-1": 432, "symmetry": "T2u", "relative_intensity": null, "raman_active": false, "kinetic_energy": "O 93%"}, {"frequency_cm-1": 435, "symmetry": "T2g", "relative_intensity": null, "raman_active": true, "kinetic_energy": "O 96%"}, {"frequency_cm-1": 438, "symmetry": "T2u", "relative_intensity": null, "raman_active": false, "kinetic_energy": "O 95%"}, {"frequency_cm-1": 451, "symmetry": "Eg", "relative_intensity": null, "raman_active": true, "kinetic_energy": "O 99%"}, {"frequency_cm-1": 457, "symmetry": "T1g", "relative_intensity": null, "raman_active": false, "kinetic_energy": "O 96%"}, {"frequency_cm-1": 467, "symmetry": "T2u", "relative_intensity": null, "raman_active": false, "kinetic_energy": "O 92%"}, {"frequency_cm-1": 468, "symmetry": "Eu", "relative_intensity": null, "raman_active": false, "kinetic_energy": "O 87%"}, {"frequency_cm-1": 470, "symmetry": "T2g", "relative_intensity": null, "raman_active": true, "kinetic_energy": "O 90%"}, {"frequency_cm-1": 487, "symmetry": "A1g", "relative_intensity": null, "raman_active": true, "kinetic_energy": "O 100%"}, {"frequency_cm-1": 507, "symmetry": "A1u", "relative_intensity": null, "raman_active": false, "kinetic_energy": "O 83%, Ga 17%", "motion": "stretches Ga–O"}, {"frequency_cm-1": 550, "symmetry": "T1g", "relative_intensity": null, "raman_active": false, "kinetic_energy": "O 88%", "motion": "stretches Ga–O"}, {"frequency_cm-1": 564, "symmetry": "T2g", "relative_intensity": null, "raman_active": true, "kinetic_energy": "O 88%", "motion": "stretches Ga–O"}, {"frequency_cm-1": 568, "symmetry": "T1u", "relative_intensity": 61, "raman_active": false, "kinetic_energy": "O 89%", "motion": "stretches Ga–O"}, {"frequency_cm-1": 574, "symmetry": "T2u", "relative_intensity": null, "raman_active": false, "kinetic_energy": "O 88%", "motion": "stretches Ga–O"}, {"frequency_cm-1": 576, "symmetry": "T2g", "relative_intensity": null, "raman_active": true, "kinetic_energy": "O 88%", "motion": "stretches Ga–O"}, {"frequency_cm-1": 592, "symmetry": "T1u", "relative_intensity": 56, "raman_active": false, "kinetic_energy": "O 88%", "motion": "stretches Ga–O"}, {"frequency_cm-1": 602, "symmetry": "Eg", "relative_intensity": null, "raman_active": true, "kinetic_energy": "O 85%, Ga 15%", "motion": "stretches Ga–O"}, {"frequency_cm-1": 611, "symmetry": "Eu", "relative_intensity": null, "raman_active": false, "kinetic_energy": "O 87%", "motion": "stretches Ga–O"}, {"frequency_cm-1": 621, "symmetry": "T2u", "relative_intensity": null, "raman_active": false, "kinetic_energy": "O 90%", "motion": "stretches Ga–O"}, {"frequency_cm-1": 632, "symmetry": "T1g", "relative_intensity": null, "raman_active": false, "kinetic_energy": "O 93%", "motion": "stretches Ga–O"}, {"frequency_cm-1": 650, "symmetry": "T1u", "relative_intensity": 4, "raman_active": false, "kinetic_energy": "O 90%", "motion": "stretches Ga–O"}, {"frequency_cm-1": 658, "symmetry": "Eg", "relative_intensity": null, "raman_active": true, "kinetic_energy": "O 100%", "motion": "stretches Ga–O"}, {"frequency_cm-1": 673, "symmetry": "Eu", "relative_intensity": null, "raman_active": false, "kinetic_energy": "O 97%", "motion": "stretches Ga–O"}, {"frequency_cm-1": 691, "symmetry": "T2u", "relative_intensity": null, "raman_active": false, "kinetic_energy": "O 97%", "motion": "stretches Ga–O"}, {"frequency_cm-1": 696, "symmetry": "T1g", "relative_intensity": null, "raman_active": false, "kinetic_energy": "O 98%", "motion": "stretches Ga–O"}, {"frequency_cm-1": 696, "symmetry": "A2u", "relative_intensity": null, "raman_active": false, "kinetic_energy": "O 99%", "motion": "stretches Ga–O"}, {"frequency_cm-1": 698, "symmetry": "A1u", "relative_intensity": null, "raman_active": false, "kinetic_energy": "O 87%", "motion": "stretches Ga–O"}, {"frequency_cm-1": 706, "symmetry": "T2g", "relative_intensity": null, "raman_active": true, "kinetic_energy": "O 90%", "motion": "stretches Ga–O"}, {"frequency_cm-1": 713, "symmetry": "A2g", "relative_intensity": null, "raman_active": false, "kinetic_energy": "O 90%", "motion": "stretches Ga–O"}, {"frequency_cm-1": 718, "symmetry": "A1g", "relative_intensity": null, "raman_active": true, "kinetic_energy": "O 100%", "motion": "stretches Ga–O"}]}, "ground_state": {"method": "r²SCAN", "program": "dft", "energy_above_hull_meV_per_atom": 25, "magnetic_order": "none"}, "notes_on_the_results": {"notes": ["The second strongest line, at 274 cm⁻¹, is 97% as strong as the strongest, so a small error could make them change places.", "The Born charges, as means over directions and each element's atoms, are 4.84 for Bi, 3.14 for Ga and −2.52 for O. A line's dipole needn't follow from the mean Born charges, since their principal values run from 2.59 to 4.15 for Ga. A flat surface's strongest phonon polariton, at which the permittivity is −1, lies at 439 cm⁻¹.", "The remaining notes are on the crystal's structure and ground state.", "The ground state's band edges weren't searched for again with spin–orbit coupling, so its gap with that may be too wide.", "Without spin–orbit coupling, a wide gap in r²SCAN of an oxide of Bi is typically within about 10% of the measured edge of absorption."]}, "run_times": {"this_property": ["r²SCAN DFPT Γ-point phonons, permittivity and Born charges with their ground state (80 atoms, 3×3×3 k-mesh, further k-points of its own for the field's response): 8.0 min on 16 vCPUs (AMD EPYC)."]}}